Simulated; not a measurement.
{"formula": "BiNiO3", "space_group": "R3", "property": "electric field gradients and quadrupole couplings", "method": {"name": "r²SCAN+U (U = 2.4 eV on Ni)", "program": "our DFT code", "known_error": "In our tests on 74 crystals, none a known magnet or with a U, 83 quadrupole couplings lay typically 10% from the measured ones, but small ones can be far off, and in four salts with nearly degenerate d orbitals Fe's Mössbauer splittings were mostly 1.6 to 3 times too large."}, "notes": ["The gradients are for atoms at rest. Vzz is the tensor's principal value of largest size. A coupling is the size of eQVzz/h, for the isotope's tabulated quadrupole moment Q (Stone, IAEA, INDC(NDS)-0833, 2021, and for Bi arXiv:2503.19488). A site's number counts its element's sites in the structure's order. The gradients are calculated with harder PAW data than usual, which can change the gradients at elements other than Bi by about a tenth.", "Spin–orbit coupling is left out, which can move the gradients at and beside Bi. In our tests it moved some heavy elements' by next to nothing, and Bi's in Bi₂Se₃ by over half.", "The gradients are those of the magnetic state, whose order, uneven filling of the orbitals or slight distortion can give a site a gradient or an asymmetry that the structure's symmetry forbids. Where it makes a site's atoms differ, the largest is given. An NQR line leaves out the hyperfine field of that order, which would split it.", "The remaining notes are on the crystal's structure and ground state.", "In our tests on oxides of divalent Mn or Ni, the gap in r²SCAN with a U was mostly too narrow, by up to 1.8 eV.", "r²SCAN+U can choose the wrong magnetic order, or give one to a crystal that really has none."], "caution": "Some of these results are doubtful; see the notes after them.", "values": {"sites": {"Bi1": {"Vzz_1e21_V_per_m2": 6.82, "asymmetry": 0.0, "Vzz_axis": "along c", "isotope": "209Bi", "quadrupole_coupling_size_MHz": 69.6, "highest_NQR_line_MHz": 11.6}, "Bi2": {"Vzz_1e21_V_per_m2": 16.9, "asymmetry": 0.0, "Vzz_axis": "along c", "isotope": "209Bi", "quadrupole_coupling_size_MHz": 173, "highest_NQR_line_MHz": 28.8}, "Ni1": {"Vzz_1e21_V_per_m2": 0.47, "asymmetry": 0.0, "isotope": "61Ni", "quadrupole_coupling_size_MHz": 1.84, "highest_NQR_line_MHz": 0.921}, "Ni2": {"Vzz_1e21_V_per_m2": 0.27, "asymmetry": 0.0, "isotope": "61Ni", "quadrupole_coupling_size_MHz": 1.06, "highest_NQR_line_MHz": 0.528}, "O1": {"Vzz_1e21_V_per_m2": 10.0, "asymmetry": 0.46, "isotope": "17O", "quadrupole_coupling_size_MHz": 6.21, "highest_NQR_line_MHz": 1.79}, "O2": {"Vzz_1e21_V_per_m2": 4.93, "asymmetry": 0.91, "isotope": "17O", "quadrupole_coupling_size_MHz": 3.05, "highest_NQR_line_MHz": 0.819}}}, "structure": {"cell": {"a": 5.439, "c": 14.417}, "sites": [["Bi", "3a", 0, 0, 0], ["Bi", "3a", 0, 0, 0.4866], ["Ni", "3a", 0, 0, 0.205], ["Ni", "3a", 0, 0, 0.7015], ["O", "9b", 0.0343, 0.6861, 0.2758], ["O", "9b", 0.0787, 0.356, 0.7708]], "relaxed_in": "r²SCAN+U (U = 2.4 eV on Ni)", "starting_structure": "a calculated one from the Alexandria database"}, "ground_state": {"method": "r²SCAN+U", "program": "our DFT code", "energy_above_hull_meV_per_atom": 37, "magnetic_order": "ferrimagnetic"}, "notes_on_the_results": {"notes": ["By Löwdin's projections, Bi1's p orbital along the axis of Vzz holds 0.57 electrons, and the two across it 0.57 each on average; Bi2's p orbital along the axis of Vzz holds 0.51 electrons, and the two across it 0.54 each on average. These counts move charge from anions to cations, so they compare only between sites with like neighbours, and to about 0.03 electron. In our tests an imbalance of under 0.2 electron followed the gradient poorly.", "The gradient at Ni1 and Ni2 is less sure than the known error says. In our repeats of gradients over 0.3 × 10²¹ V/m² that passed our other checks, our DFT code's and VASP's sizes differed by over a quarter at 17 of 48 sites of Ni and 12 of 44 of Ir, against 4% of all others.", "Where the asymmetry is near 1, Vzz's sign and axis say little.", "The remaining notes are on the crystal's structure and ground state.", "Its opposed Ni moments are equal, as in an antiferromagnet, and it counts as ferrimagnetic only because no symmetry relates their sites."]}, "run_times": {"this_property": ["Our DFT code, r²SCAN+U single point with electric field gradients (10 atoms, 7×7×7 k-mesh, spin-polarised, 800 eV cutoff): 42 s on 16 vCPUs (AMD EPYC).", "Our DFT code, r²SCAN+U single point (10 atoms, 7×7×7 k-mesh, spin-polarised): 22 s on 16 vCPUs (AMD EPYC).", "Together these used 17 vCPU-minutes."]}}